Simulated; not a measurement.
{"formula": "LiAgH2F8", "space_group": "P-1", "property": "spin–orbit splittings at the band edges", "method": {"name": "r²SCAN with spin–orbit coupling", "program": "dft", "known_error": "In our tests on 11 semiconductors with no atom heavier than tellurium, r²SCAN's split-off energies were typically 5% under the measured ones (in Carrier and Wei, arXiv:cond-mat/0403409), while its gaps are usually too narrow, and its spin splittings have had only one test against measurement (Sakano et al., arXiv:1205.3005)."}, "notes": ["The bands, and so the gap, were made self-consistent with spin–orbit coupling, with no atom moved.", "The crystal has an inversion, which with time reversal keeps every level twofold, so no band's spins are split.", "Coordinates of k are in the reciprocal axes of the conventional cell.", "The remaining notes are on the crystal's structure and ground state.", "In our tests on oxides and fluorides of Cu or Ag that is beyond divalent, the gap in r²SCAN+rVV10 was typically 45 to 65% narrower than HSE06's, which may itself be too wide."], "values": {"r²SCAN_gap_without_the_coupling_eV": 1.87, "r²SCAN_gap_with_the_coupling_eV": 1.87, "valence_top_at": "zone-boundary point k = (0.5, 0.5, 0)", "conduction_bottom_at": "near k = (0.25, −0.17, 0.5)", "valence_spin_splitting_meV": 0, "valence_spin_splitting_coefficient_α_eV_Å": 0, "conduction_spin_splitting_meV": 0, "conduction_spin_splitting_coefficient_α_eV_Å": 0}, "structure": {"cell": {"a": 4.617, "b": 4.738, "c": 6.014, "alpha": 88.25, "beta": 88.53, "gamma": 88.62}, "sites": [["Li", "1a", 0, 0, 0], ["Ag", "1b", 0, 0, 0.5], ["H", "2i", 0.3154, 0.3605, 0.8125], ["F", "2i", 0.2, 0.8082, 0.7332], ["F", "2i", 0.2249, 0.8411, 0.2653], ["F", "2i", 0.2594, 0.3015, 0.5173], ["F", "2i", 0.277, 0.3061, 0.9621]], "relaxed_in": "r²SCAN+rVV10", "starting_structure": "a calculated one from the Alexandria database"}, "ground_state": {"method": "r²SCAN+rVV10", "program": "dft", "energy_above_hull_meV_per_atom": 28, "magnetic_order": "none"}, "notes_on_the_results": {"notes": ["Without the coupling, neither edge is a threefold level that lies clear of the other bands, so no split-off energy is given."]}, "run_times": {"this_property": ["r²SCAN single point (12 atoms, 72 k-points): 12 s on 4 vCPUs (Intel Xeon).", "r²SCAN single point (12 atoms, 280 k-points): 12 s on 16 vCPUs (Intel Xeon).", "r²SCAN single point with band energies (12 atoms, 72 k-points, bands at 234 k-points): 10 s on 16 vCPUs (Intel Xeon).", "r²SCAN single point with band energies (12 atoms, 72 k-points, bands at 29 k-points): 17 s on 4 vCPUs (Intel Xeon).", "r²SCAN+SOC single point with band energies (12 atoms, 72 k-points, with a search for the band edges over many further k-points): 12 s on 16 vCPUs (Intel Xeon).", "Together these used 11 vCPU-minutes."]}}